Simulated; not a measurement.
{"film": "NiAl", "face": "NiAl(110)", "precursor": "Ni(PF3)4", "co_reactants": ["AlH3(N(CH3)3)"], "about": "A calculated cycle of thermal atomic layer deposition (ALD), in growth on one face of the film itself, so it says nothing of nucleation on another material. Its values are calculated, and use a measurement only where they say so. The precursor and the process may never have been tried, and volatility wasn't calculated. * marks an adsorbed species, (g) a gas and (s) a solid. Formulas show which atoms are joined, and no multiple bonds.", "caveat": "In rev-vdW-DF2's tests of this slab with Cl, CO and an adatom, a finer k-mesh than the energies' moved an energy of adsorption by up to 0.02 eV (1.2%), a wider cell (where the site was the same) by 0.01 eV (1.1%), and more held layers by 0.04 eV (2.9%), where the percentages are of those energies' mean size.", "series": ["Thermal ALD on NiAl(110) with AlH3(N(CH3)3), in which the metal's precursor changes", "Thermal ALD on NiAl(110) from Ni(PF3)4, in which the co-reactant changes", "Thermal ALD from Ni(PF3)4 and AlH3(N(CH3)3), in which the film or its face changes"], "conditions": "Ni(PF3)4 at 10 Pa for 2 s, then AlH3(N(CH3)3) at 100 Pa for 10 s, each followed by 5 s in vacuum.", "method": {"slab": "The slab was cut from the crystal at rev-vdW-DF2's lattice (a = 2.881 Å), and is 6.2 Å thick, with its lowest 50% of atoms held and Al and Ni outermost. In rev-vdW-DF2 it had the lowest surface energy of 8 endings of 5 low-index faces that aren't polar, each in its smallest cell, at chemical potentials midway between those of the film's equilibria with its two neighbouring solids.", "dft": "Plane-wave PAW DFT in our DFT code. Each adsorbed fragment and each step was calculated alone on a slab about 11 to 14 Å wide. Learned potentials proposed poses and paths, and rev-vdW-DF2 gave the structures and the adsorbates' harmonic vibrations. r²SCAN+rVV10, optB88-vdW and RPBE are single points on those. optB88-vdW is close kin to rev-vdW-DF2, so their agreement shows little. RPBE has no dispersion, and can leave a molecule unbound on those structures, which acts as a false barrier to its landing, so its kinetics means little for bulky precursors.", "network": "The steps were listed by rule: the loss of each ligand, the scissions of small fragments, chosen transfers of H and of ligands, and the ways to volatile products. A step outside that list may be faster. A metal complex or silane that any of our cycles doses is taken only in the pose in which it lands, even where a step makes it on the face. Some have a form that is lower by 0.2 to about 2 eV, so such a step can be far too slow. A larger ligand breaks down only by the one or two routes that a rough search with the learned potential PET-MAD found easiest, and takes H in one order. That choice matters: for one Ru precursor, adding other cycles' carbon fragments cut the growth 7 to 600 times, and the precursor's own deposition thousands of times. The co-reactant by itself runs on all this cycle's steps, which depend on the precursor's ligands, so its own deposit, and whether growth counts as self-limited, can differ greatly between cycles on one face.", "rates": "Harmonic transition-state theory, on the adsorbates' own modes less a saddle's lowest, with those under 50 cm⁻¹ raised to that, and ideal gases with their full entropy. There's no tunnelling, and equivalent paths count once. Diffusion and a molecule's landing in its adsorbed state are assumed to have no barrier. An atom joins or leaves a solid, with no barrier, as a bare adatom. On a flat face a lone one usually lies well above the solid, so the last ligand may leave more easily at a real step or island. A metal atom can also do so with one of the face's O, as at a kink, and in a further run with one halogen. Either can give etching, which may or may not be real. Where DFT's layers of a compound film's own elements, or of Al or Zn, gather into islands, atoms also pass straight between those and the solids, which can speed etching as well as growth, though a step's values are a lone adatom's. Other atoms first have to leave theirs.", "simulation": "Our own mean-field rate equations, with 15 sites a nm² and nothing fitted to measurements, ran from the clean face for up to 100 cycles. Residues can go on building up for thousands, so even a growth that isn't marked as still changing may later fall, or stop. By-products never return, one with a metal, Si or B but no C or H leaves no faster than its vapour pressure in that functional allows (where it isn't also a reactant, and the calculated solids and 100 Pa of O2 can make it up; RPBE's is often many powers of ten above the others', and can give false etching), and the face keeps its structure. In a cycle, residues stay on top and block the face, and a solid that their chemical potentials favour is only noted. The precursor was also run by itself, on the steps that all its cycles on this face share, and once more with its metal's carbides, nitrides, oxides and phosphides free to grow and one atomic layer of the film within reach. Any carbon of its own can also become graphite, with no barrier, in a third such run, and in no other. In those three its own O, and its N except on a nitride, are crowded as its other fragments are. No other solid has a surface of its own, so the model can miss the growth of an oxide that ends a real window. The cycles ended sooner only where they repeated exactly, or were very slow to integrate. Any others are marked as still changing if their deposit varied by over 5% plus 0.005 atoms a nm² in the last 30, unless they swing. A swing's mean can depend on the time steps. The metal and each calculated compound of the film's two elements can grow, with no barrier to nucleation or to mixing, though a bare metal atom reaches a compound only through its pure solid, and one atomic layer of the earlier film can react in each cycle, or in the whole of a reactant's run by itself. Many windows rest on that depth. Bare foreign adatoms that are under 1e-20 a site name no solid, unless the face also holds islands of them, or bare carbon chains.", "crowding": "A fragment's binding weakens as in DFT's layers of it, or of one with the same two or more atoms other than H, and steeply beyond the densest, which a small cell can make too sharp for a large ligand. Any other, and NH3, is raised by the layer's spreading pressure times its van der Waals footprint, and if it's volatile by at most its binding. Any attraction in DFT's layers is left out, unless single atoms gather into islands. A gas with a calculated vapour pressure counts as volatile above 1e-4 Pa, a sharp switch that can itself start or stop the growth. Only this cycle's own layers lend their curves, so another cycle on this face may crowd the same fragment differently. A molecule that may lie on top of the layer takes almost no room, so one that evaporates slowly can pile up past a layer. A metal complex's saddle is raised as its reactants are, and any other by the mean of its two sides. There are no hydrogen bonds between unlike species, so NH3 and H2O are hindered too much. In 5678 of our rev-vdW-DF2 calculations of a fragment or a saddle in a layer of another, made after this rule was chosen, the mean rise was 0.52 eV, and 0.80 eV by this rule, whose mean error was 0.50 eV (77% of the rises' mean size). 40% of those layers were of O, CO, Cl or F, and 75% on pure metals. A full layer can jam, since a step's products need their whole size in it, which can give a false lack of growth. Growth can be very sensitive to those sizes: making one residue 7% smaller cut one cycle's a hundredfold, and giving fragments that differ only in H their own sizes, in place of one, moved some onsets by over 200 K, in several functionals alike. The model also assumes that H crowds only H, that bare metal atoms crowd only each other, that a co-reactant's own O, N, halogen, Si, B, Al or Zn species crowd only each other (but for O beside a halide or oxide precursor), and that all the rest crowd each other. In DFT's layers those groups do crowd each other. The assumption stands in for a real layer's defects and for reactions on top of it, so the groups' amounts can add up to more than a real face holds. One further run has a single group. Where a layer was calculated in two cells, and its lone fragment binds more strongly in the wider one than in the narrower, that gain is left out, as is any smaller repulsion. Once off its Al, the alane's amine is crowded with the precursor's residues, on its own layer's curve, but is raised by at most its binding."}, "checks_against_measurements": ["This model missed our pass mark against published processes (70% of each outcome right, and temperatures within 50 K, better than guessing their median and 75% in order). So did an earlier version, whose cases guided its changes. It ran at its own doses, on flat faces, and is fitted to no case, but wasn't built blind to any. Growth counted, self-limited or not, at any temperature that the paper tried, unless one foreign solid stayed favoured. The figures are rev-vdW-DF2's. Its new cases are too few for a pass. Of 6 processes that grew the metal, it grew it in 3, but all of those are just old cases with one more dose. In 6 that grew an oxide or a nitride, it grew no metal, but nothing else either. For 7 precursors, its temperatures of decomposition were a mean 219 K from the published ones (42% of the absolute temperature; +162 K with its sign), or 120 K (23%; +40 K) if their carbon can become graphite, against 85 K for guessing their median. Many of the published ones are only upper bounds, and one is disputed. On the old cases, which are no test of the changes, it grew the metal in 19 of the 24 that did (RPBE in 4, and rev-vdW-DF2 in 2 if every adsorbate crowds every other), and wrongly in 3 of the 11 that didn't. It was off by 78 K (16%; +58 K) in 18 lowest reported temperatures of growth, against 47 K for guessing, and by 267 K (50%; +255 K) in 8 of decomposition, or 126 K (24%; +37 K) with graphite, against 86 K. Temperatures outside 50 to 650 °C count as those ends, and without graphite 9 of the 15 precursors didn't decompose below 650 °C. Most of the processes that grew the metal burn the ligands of Ru, Rh or Ir, and none confirms the model's growth from a chloride, or of a silicide or an aluminide.", "Against the tabulated enthalpies of 26 whole reactions of 12 precursors (halides, carbonyls and RuO₄), for each molecule of precursor, the mean absolute error was 1.57 eV (47% of the mean size) in rev-vdW-DF2, 1.59 (47%) in r²SCAN+rVV10, 1.94 (57%) in optB88-vdW and 1.76 (52%) in RPBE. Every one was too far uphill in every method, so the methods' spread doesn't show this error. VASP repeated three of them in all but RPBE, and was a further 0.05 to 0.36 eV uphill (2% to 13% of the error). In rev-vdW-DF2, 93 differences between them of over 0.3 eV (5.1 on average) were 15% off, and 95% had the right sign. So rev-vdW-DF2 missed our pass mark (0.5 eV and 15%). For 3 that burn two precursors' ligands, the mean absolute error was 5.53 eV (8.9% of the mean size) in rev-vdW-DF2, 4.46 (7.1%) in r²SCAN+rVV10, 5.67 (9.1%) in optB88-vdW and 4.88 (7.8%) in RPBE. So rev-vdW-DF2 missed our pass mark (the same).", "Against 15 barriers of small molecules on Ru, Rh, Ir and NiAl, derived from measurements (three are those of functionals that match molecular beams, one of them RPBE), the mean absolute error was 0.41 eV (46% of the mean size) in rev-vdW-DF2, 0.50 (55%) in r²SCAN+rVV10, 0.35 (39%) in optB88-vdW and 0.16 (18%) in RPBE. On average rev-vdW-DF2 put the 7 from the gas 0.56 eV (77%) too low, the 5 splittings on the surface 0.29 eV (31%) too low and the 3 recombinations 0.28 eV (22%) too high. In rev-vdW-DF2, 29 differences between them of over 0.2 eV (0.87 on average) were 58% off, and 86% had the right sign. So rev-vdW-DF2 missed our pass mark (0.2 eV and 25%, with differences under 50% off and 85% right in sign). RPBE met it. Trends between faces are barely tested. No measured case had a halogen, a precursor or a large ligand, or was on Mo or a silicide.", "Against 9 binding energies of H, O and small molecules on Ru, Rh and Ir, derived from measurements, the mean absolute error was 0.33 eV (29% of the mean size) in rev-vdW-DF2, 0.49 (43%) in r²SCAN+rVV10, 0.33 (29%) in optB88-vdW and 0.29 (25%) in RPBE. In rev-vdW-DF2, all of them were too strong. RPBE's error is mostly that of NH₃ and two alkanes, which it binds too weakly or not at all. In rev-vdW-DF2, 7 differences between them of over 0.2 eV (0.61 on average) were 25% off, and 100% had the right sign. So rev-vdW-DF2 missed our pass mark (0.2 eV and 25%, with differences under 50% off and 85% right in sign). Trends between faces are barely tested. No measured case had a halogen, a precursor or a large ligand, or was on Mo or a compound."], "this_network": {"fragments": 72, "steps": {"with a saddle": 99, "with no saddle on their lowest proposed path": 2, "with an estimated top": 1, "dropped, since a fragment of theirs falls apart by itself": 1}, "layers": 18}, "how_steps_are_given": "Each functional's list is the reaction energy and the barrier (electronic, in eV), and log10 of the rate constant per second at 200, 300 and 400 °C. All are for the bare face, and count from reactants that lie apart, so crowding changes them. A rate is the constant times each reactant's coverage, and a landing's is for one site at its dose's pressure. The bonds and the prefactor are rev-vdW-DF2's, and the prefactor goes with the electronic barrier at 300 °C. The lists of fastest steps rank only scissions, chosen transfers and desorption, and not additions or most other reverse steps, which may be faster.", "cycle": {"simulation": "rev-vdW-DF2's at 400 °C", "outcome": "the cycles deposit an excess of the co-reactant's metal; the co-reactant by itself, from the clean face, goes on depositing its own metal", "route": "A closed route for one unit of film, which doesn't run at any useful rate. It's pieced together from the commonest steps in any of that simulation's cycles, with a preference for taking up a co-reactant and for ordinary by-products.", "net": {"reaction": "Ni(PF3)4(g) + AlH3(N(CH3)3)(g) → NiAl(s) + N(CH3)3(g) + 4 PF3(g) + 3/2 H2(g)", "electronic energy, and free energy at 200, 300 and 400 °C with each gas at 1 bar, in eV": {"rev-vdW-DF2": [0.61, -2.85, -3.5, -4.14], "r²SCAN+rVV10": [1.34, -2.12, -2.77, -3.42], "optB88-vdW": [0.81, -2.65, -3.31, -3.95], "RPBE": [-0.03, -3.48, -4.14, -4.78]}, "agreement": "The functionals agree on the sign at 300 °C, where they differ by up to 1.37 eV, or 40% of its mean size.", "by_other_methods": {"about": "Enthalpy at 298 K, partly from measurement. The gases and the solid's free atoms are in each method, in Gaussians, with rev-vdW-DF2's vibrations. The atoms condense by their elements' measured enthalpies of sublimation (CRC Handbook, 2000), and a compound forms from its elements in rev-vdW-DF2. It has no spin–orbit coupling, whose lowering of a heavy atom would put deposition further downhill. No rate or simulation uses it. Against the tabulated enthalpies of 12 reductions of gaseous halides and oxides by H₂, the mean absolute error was 0.46 eV (20% of the mean size) in ωB97M-V, 0.55 (23%) in ωB97M(2) and 0.35 (15%) in CCSD(T). So ωB97M-V missed our pass mark (0.5 eV and 15%). On the 26 reactions by which the slabs' methods were checked, the mean absolute error was 0.72 eV (21% of the mean size) in ωB97M-V, 0.85 (25%) in ωB97M(2) and 0.32 (9.4%) in CCSD(T). On the 3 that burn ligands, the mean absolute error was 1.68 eV (2.7% of the mean size) in ωB97M-V, 1.68 (2.7%) in ωB97M(2) and 0.32 (2.1%) in CCSD(T) (on the 1 that gave a value). No scored case had Rh or Ir. The double hybrid ωB97M(2) can break down on Ni and Co complexes: it gives 4.0 eV for Ni(CO)4 → Ni + 4 CO, over twice CCSD(T)'s 1.9. No scored case had Co.", "enthalpy_at_25_°C_eV": {"CCSD(T)": 0.67, "ωB97M-V": -0.13, "ωB97M(2)": 2.6}}}, "doses": [{"dose": "Ni(PF3)4", "sum": "Ni(PF3)4(g) + Al* → NiAl(s) + 4 PF3(g)", "steps": [{"step": "Ni(PF3)4(g) → Ni(PF3)4*", "rev-vdW-DF2": [-0.45, 0.0, 3.6, 3.1, 2.7], "r²SCAN+rVV10": [-0.52, 0.0, 3.6, 3.6, 3.3], "optB88-vdW": [-0.63, 0.0, 3.6, 3.6, 3.5], "RPBE": [0.18, 0.18, -3.0, -2.4, -2.0]}, {"step": "Ni(PF3)4* → Ni(PF3)3* + PF3*", "rev-vdW-DF2": [-1.19, 1.29, 0.2, 2.5, 4.2], "r²SCAN+rVV10": [-1.48, 1.52, -2.3, 0.5, 2.5], "optB88-vdW": [-1.08, 1.2, 1.1, 3.3, 4.9], "RPBE": [-0.23, 1.47, -1.8, 1.0, 2.9], "bonds_at_the_saddle": "Ni–P 3.19 Å", "log10_prefactor": 13.9}, {"step": "Ni(PF3)3* → Ni(PF3)2* + PF3*", "rev-vdW-DF2": [-0.34, 0.22, 10.2, 10.6, 10.9], "r²SCAN+rVV10": [-0.39, 0.21, 10.2, 10.6, 10.9], "optB88-vdW": [-0.29, 0.2, 10.3, 10.7, 11.0], "RPBE": [-0.38, 0.23, 10.1, 10.5, 10.8], "bonds_at_the_saddle": "Ni–P 3.38 Å", "log10_prefactor": 12.5}, {"step": "Ni(PF3)2* → Ni(PF3)* + PF3*", "rev-vdW-DF2": [0.34, 0.54, 6.8, 7.8, 8.5], "r²SCAN+rVV10": [0.35, 0.54, 6.8, 7.8, 8.5], "optB88-vdW": [0.37, 0.54, 6.8, 7.8, 8.5], "RPBE": [0.26, 0.56, 6.5, 7.6, 8.3], "bonds_at_the_saddle": "Ni–P 2.59 Å", "log10_prefactor": 12.5}, {"step": "Ni(PF3)* → Ni* + PF3*", "rev-vdW-DF2": [0.37, 0.79, 3.9, 5.4, 6.4], "r²SCAN+rVV10": [0.33, 0.71, 4.8, 6.1, 7.0], "optB88-vdW": [0.4, 0.85, 3.3, 4.9, 5.9], "RPBE": [0.5, 1.04, 1.3, 3.2, 4.5], "bonds_at_the_saddle": "Ni–F 2.41 Å", "log10_prefactor": 12.3}, {"step": "PF3* → PF3(g)", "times": "4", "rev-vdW-DF2": [1.03, 1.03, 6.4, 8.1, 9.3], "r²SCAN+rVV10": [1.39, 1.39, 2.6, 5.0, 6.6], "optB88-vdW": [1.01, 1.01, 6.6, 8.3, 9.4], "RPBE": [0.5, 0.5, 12.1, 12.8, 13.1], "log10_prefactor": 17.2}, {"step": "Ni* → Ni(s)", "reaction_energy_eV": {"rev-vdW-DF2": -0.96, "r²SCAN+rVV10": -1.2, "optB88-vdW": -0.92, "RPBE": -0.87}}, {"step": "Ni(s) + Al* → NiAl(s)", "reaction_energy_eV": {"rev-vdW-DF2": -1.5, "r²SCAN+rVV10": -1.62, "optB88-vdW": -1.43, "RPBE": -1.6}}]}, {"dose": "AlH3(N(CH3)3)", "sum": "AlH3(N(CH3)3)(g) → Al* + N(CH3)3(g) + 3/2 H2(g)", "steps": [{"step": "AlH3(N(CH3)3)(g) → AlH3(N(CH3)3)*", "rev-vdW-DF2": [-1.94, 0.0, 4.9, 4.9, 4.9], "r²SCAN+rVV10": [-2.34, 0.0, 4.9, 4.9, 4.9], "optB88-vdW": [-1.83, 0.0, 4.9, 4.9, 4.9], "RPBE": [-1.05, 0.0, 4.9, 4.9, 4.9]}, {"step": "AlH3(N(CH3)3)* → AlH2(N(CH3)3)* + H*", "rev-vdW-DF2": [-0.12, 0.1, 12.4, 12.6, 12.7], "r²SCAN+rVV10": [-0.17, 0.09, 12.5, 12.7, 12.8], "optB88-vdW": [-0.08, 0.12, 12.2, 12.4, 12.5], "RPBE": [-0.11, 0.1, 12.4, 12.5, 12.6], "bonds_at_the_saddle": "Al–H 2.33 Å", "log10_prefactor": 13.4}, {"step": "AlH2(N(CH3)3)* → AlH(N(CH3)3)* + H*", "rev-vdW-DF2": [-0.03, 0.16, 11.9, 12.1, 12.3], "r²SCAN+rVV10": [-0.09, 0.15, 12.0, 12.3, 12.4], "optB88-vdW": [0.01, 0.19, 11.6, 11.9, 12.1], "RPBE": [-0.03, 0.16, 11.9, 12.2, 12.3], "bonds_at_the_saddle": "Al–H 2.59 Å", "log10_prefactor": 13.5}, {"step": "AlH(N(CH3)3)* → AlH* + N(CH3)3*", "rev-vdW-DF2": [0.06, 0.64, 7.0, 8.1, 8.9], "r²SCAN+rVV10": [0.11, 0.76, 5.7, 7.1, 8.0], "optB88-vdW": [0.04, 0.61, 7.3, 8.4, 9.1], "RPBE": [0.22, 0.49, 8.6, 9.4, 10.0], "bonds_at_the_saddle": "Al–N 3.53 Å", "log10_prefactor": 13.7}, {"step": "N(CH3)3* → N(CH3)3(g)", "rev-vdW-DF2": [1.01, 1.01, 7.0, 8.6, 9.8], "r²SCAN+rVV10": [1.1, 1.1, 6.0, 7.8, 9.0], "optB88-vdW": [1.09, 1.09, 6.1, 7.9, 9.1], "RPBE": [0.15, 0.15, 13.0, 13.1, 13.1], "log10_prefactor": 17.5}, {"step": "AlH* → Al* + H*", "rev-vdW-DF2": [0.31, 0.59, 7.1, 8.2, 8.9], "r²SCAN+rVV10": [0.34, 0.68, 6.2, 7.4, 8.2], "optB88-vdW": [0.37, 0.63, 6.7, 7.8, 8.6], "RPBE": [0.43, 0.7, 5.9, 7.2, 8.1], "bonds_at_the_saddle": "Al–H 2.43 Å", "log10_prefactor": 13.3}, {"step": "2 H* → H2*", "times": "3/2", "note": "Its top is the highest of several saddles.", "rev-vdW-DF2": [0.57, 0.78, 5.4, 6.9, 7.9], "r²SCAN+rVV10": [0.86, 0.87, 4.4, 6.1, 7.3], "optB88-vdW": [0.44, 0.78, 5.5, 7.0, 8.0], "RPBE": [0.36, 0.74, 5.8, 7.3, 8.3], "bonds_at_the_saddle": "H–H 1.26 Å", "log10_prefactor": 13.8}, {"step": "H2* → H2(g)", "times": "3/2", "rev-vdW-DF2": [0.04, 0.04, 11.8, 11.7, 11.6], "r²SCAN+rVV10": [0.04, 0.04, 11.8, 11.7, 11.6], "optB88-vdW": [0.05, 0.05, 11.6, 11.6, 11.5], "RPBE": [-0.01, 0.0, 12.3, 12.1, 11.9], "log10_prefactor": 12.0}]}]}, "competing_reactions": {"fastest_steps_of_each_reactant_and_ligand": {"Ni(PF3)4*": [{"step": "Ni(PF3)4* → Ni(PF3)4(g)", "rev-vdW-DF2": [0.45, 0.45, 12.9, 13.1, 13.1], "r²SCAN+rVV10": [0.52, 0.52, 12.1, 12.9, 13.1], "optB88-vdW": [0.63, 0.63, 10.9, 11.9, 12.6], "RPBE": [-0.18, 0.0, 13.0, 13.1, 13.1], "log10_prefactor": 17.0}, {"step": "Ni(PF3)4* → Ni(PF3)3* + PF3*", "values": "as above"}], "AlH3(N(CH3)3)*": [{"step": "AlH3(N(CH3)3)* → AlH2(N(CH3)3)* + H*", "values": "as above"}, {"step": "AlH3(N(CH3)3)* → AlH3* + N(CH3)3*", "note": "Its top isn't a converged saddle, but is held where a learned potential's was.", "rev-vdW-DF2": [0.21, 6.3, 7.8, 8.8], "r²SCAN+rVV10": [0.3, 0.92, 5.3, 7.0, 8.1], "optB88-vdW": [0.16, 6.3, 7.8, 8.8], "RPBE": [0.38, 0.64, 8.3, 9.4, 10.2], "log10_prefactor": 15.0}, {"step": "AlH3(N(CH3)3)* → AlH3(N(CH3)3)(g)", "rev-vdW-DF2": [1.94, 1.94, -2.9, 0.6, 3.0], "r²SCAN+rVV10": [2.34, 2.34, -7.1, -2.9, 0.0], "optB88-vdW": [1.83, 1.83, -1.7, 1.6, 3.8], "RPBE": [1.05, 1.05, 6.6, 8.4, 9.6], "log10_prefactor": 17.7}], "PF3*": [{"step": "PF3* → PF3(g)", "values": "as above"}, {"step": "PF3* → PF2* + F*", "rev-vdW-DF2": [-0.15, 0.68, 6.3, 7.6, 8.4], "r²SCAN+rVV10": [-0.08, 0.84, 4.6, 6.2, 7.2], "optB88-vdW": [-0.19, 0.62, 6.9, 8.1, 8.8], "RPBE": [-0.08, 0.8, 5.1, 6.5, 7.5], "bonds_at_the_saddle": "P–F 2.39 Å", "log10_prefactor": 13.5}], "N(CH3)3*": [{"step": "N(CH3)3* → N(CH3)3(g)", "values": "as above"}, {"step": "N(CH3)3* → CH3N(CH2)CH3* + H*", "rev-vdW-DF2": [0.48, 1.29, 0.3, 2.4, 3.9], "r²SCAN+rVV10": [0.32, 1.23, 0.9, 2.9, 4.4], "optB88-vdW": [0.58, 1.41, -1.0, 1.4, 3.0], "RPBE": [0.74, 1.51, -2.1, 0.5, 2.3], "bonds_at_the_saddle": "C–H 1.55 Å", "log10_prefactor": 13.7}]}, "the_precursor_alone": {"about": "One dose and purge of the precursor on the clean face at 400 °C, in rev-vdW-DF2's simulation.", "gases_given_off_less_taken_up_per_nm2": {}, "left_on_each_nm2": {}}, "by_thermodynamics": {"about": "Each reactant's most favourable overall reaction by itself or with the film, whatever its rate, among the calculated solids and this network's gases, by rev-vdW-DF2's free energy at 300 °C.", "Ni(PF3)4": {"reaction": "5 NiAl(s) + Ni(PF3)4(g) → 4 AlF3(s) + 3 Ni2P(s) + AlP(s)", "electronic energy, and free energy at 200, 300 and 400 °C with each gas at 1 bar, in eV": {"rev-vdW-DF2": [-18.67, -17.05, -16.72, -16.39], "r²SCAN+rVV10": [-20.41, -18.78, -18.45, -18.12], "optB88-vdW": [-20.08, -18.45, -18.12, -17.79], "RPBE": [-14.41, -12.79, -12.46, -12.13]}, "agreement": "The functionals agree on the sign at 300 °C, where they differ by up to 5.99 eV, or 36% of its mean size."}, "AlH3(N(CH3)3)": {"reaction": "AlH3(N(CH3)3)(g) → AlN(s) + 3 CH4(g)", "electronic energy, and free energy at 200, 300 and 400 °C with each gas at 1 bar, in eV": {"rev-vdW-DF2": [-4.87, -5.97, -6.21, -6.44], "r²SCAN+rVV10": [-5.29, -6.39, -6.63, -6.86], "optB88-vdW": [-4.94, -6.04, -6.27, -6.5], "RPBE": [-4.98, -6.09, -6.32, -6.55]}, "agreement": "The functionals agree on the sign at 300 °C, where they differ by up to 0.42 eV, or 7% of its mean size."}}, "decomposition_in_the_gas": {"method": "Single points in Gaussian bases in our DFT code, on PBE0-D3(BJ) structures, for the single steps that a search with the learned potential OrbMol-v2 found likeliest. Saddles have transition-state theory's rates, and bonds that break without one a ceiling, from rejoining at every collision. The rates are for 10 Pa of the vapour in 100 Pa of N2, and are forward ones alone, so less is lost where the products rejoin. Surfaces, chains and routes of several steps aren't counted, and can be far faster. Against 5 measured rates of silanes' and aluminium alkyls' eliminations at high pressure, the rates were off by a mean factor of 18.1 in ωB97M-V, 19.8 in PBE0-D3(BJ) and 86.0 in r²SCAN-D4. As free-energy barriers, in ωB97M-V, 8 differences between them of over 0.2 eV (0.68 on average) were 29% off, and 100% had the right sign. So ωB97M-V missed our pass mark (tenfold, with differences under 50% off and 85% right in sign). No transition metal's rate was checked, nor the slowing at low pressure. These rates aren't in the simulation.", "Ni(PF3)4": {"fastest_at_400_°C": "Ni(PF3)4 → Ni(PF3)3 + PF3", "log10 of a ceiling on the calculated channels' forward rate per second at 200, 300 and 400 °C": {"ωB97M-V": [4.4, 6.3, 6.7], "PBE0-D3(BJ)": [3.4, 6.0, 6.6], "r²SCAN-D4": [0.8, 4.1, 6.1], "ωB97M(2)": [-0.8, 2.8, 5.3], "CCSD(T)": [2.4, 5.4, 6.5]}}, "AlH3(N(CH3)3)": {"fastest_at_400_°C": "AlH3(N(CH3)3) → AlH3 + N(CH3)3", "log10 of a ceiling on the calculated channels' forward rate per second at 200, 300 and 400 °C": {"ωB97M-V": [2.3, 4.2, 5.3], "PBE0-D3(BJ)": [2.3, 4.2, 5.3], "r²SCAN-D4": [2.0, 4.1, 5.2], "ωB97M(2)": [2.2, 4.2, 5.3], "CCSD(T)": [2.1, 4.1, 5.3]}}}}, "simulated_growth": {"about": "Simulated every 25 °C. Growth is the metal's atoms a nm² in the last cycle, and counts from 0.15. It's unlimited, as in chemical vapour deposition, if it's over 30 or if a dose of the precursor by itself still deposits over a quarter as much after 200 to 1,900 s of it, on the shared steps, which lack any traps or routes that this cycle's add. That deposit may then still be changing, by tenfold or more. What one reactant deposits otherwise is named at about that share, and etching is a net loss of the metal. Such rates assume an endless supply of gas. Self-limited growth needn't be saturated, since the cycle may clear the residues that stop a reactant by itself. A window is where growth is self-limited, the metal's share of the deposit is within 9 at.% of the film's, the precursor doesn't go on depositing with its residues, and no foreign solid is named. One is named only if it's favoured at the end of every dose (in unlimited growth, of the precursor's), among the elements and the incomplete set of compounds, nearly all binary, that were calculated. The face also has to hold over one atom a nm² of each of its foreign elements, even if only in whole ligands, so a solid may be favoured within a window too. Of several, the one that gains most for each of its atoms is named, though another may be more stable. All four functionals put every checked deposition from a halide, a carbonyl or RuO4 too far uphill, by about half of its enthalpy's mean size, so a lack of growth, or etching, may be false even where they agree.", "doubt": "In rev-vdW-DF2 the equations couldn't be integrated at some temperatures up to 400 °C, which count as giving no growth.", "rev-vdW-DF2": {"outcomes": {"50 to 75 °C": "the equations couldn't be integrated", "100 to 650 °C": "the cycles deposit an excess of the co-reactant's metal; the co-reactant by itself, from the clean face, goes on depositing its own metal"}, "°C": [100, 150, 200, 250, 300, 350, 400], "Ni in a cycle": [0, 0, 0, 0, 0, 0, 0], "Al in a cycle": [1400000, 14000000, 13000000, 12000000, 12000000, 11000000, 11000000], "Ni from the precursor alone": [0, 0, 0, 0, 0, 0, 0], "atoms from AlH3(N(CH3)3) alone, in one dose after a long exposure of the clean face": [1400000, 14000000, 13000000, 12000000, 12000000, 11000000, 11000000]}, "r²SCAN+rVV10": {"outcomes": {"50 °C": "no growth of NiAl, with solid C favoured", "75 °C": "no growth of NiAl, with solid AlN favoured", "100 °C": "no growth of NiAl, with solid AlN favoured; the co-reactant by itself, from the clean face, goes on depositing its own metal", "125 °C": "the cycles deposit an excess of the co-reactant's metal, with solid AlN favoured; the co-reactant by itself, from the clean face, goes on depositing its own metal", "150 °C": "the cycles deposit an excess of the co-reactant's metal, with solid C favoured; the co-reactant by itself, from the clean face, goes on depositing its own metal", "175 °C": "the cycles deposit an excess of the co-reactant's metal; the co-reactant by itself, from the clean face, goes on depositing its own metal", "200 to 650 °C": "the cycles deposit an excess of the co-reactant's metal, with solid C favoured; the co-reactant by itself, from the clean face, goes on depositing its own metal"}, "°C": [100, 150, 200, 250, 300, 350, 400], "Ni in a cycle": [0, 0, 0, 0, 0, 0, 0], "Al in a cycle": [0.92, 18, 510, 8900, 95000, 690000, 11000000], "Ni from the precursor alone": [0, 0, 0, 0, 0, 0, 0], "atoms from AlH3(N(CH3)3) alone, in one dose after a long exposure of the clean face": [0.6, 18, 510, 8900, 95000, 690000, 11000000], "still_changing_in_the_last_cycle": "75 °C", "at_100_°C_where_the_cycles_give_no_growth": {"left_on_each_nm2": {"Al*": 13, "Al(N(CH3)3)*": 3.1}}}, "optB88-vdW": {"outcomes": {"50 to 650 °C": "the cycles deposit an excess of the co-reactant's metal; the co-reactant by itself, from the clean face, goes on depositing its own metal"}, "°C": [100, 150, 200, 250, 300, 350, 400], "Ni in a cycle": [0, 0, 0, 0, 0, 0, 0], "Al in a cycle": [1000000, 8300000, 13000000, 12000000, 12000000, 11000000, 11000000], "Ni from the precursor alone": [0, 0, 0, 0, 0, 0, 0], "atoms from AlH3(N(CH3)3) alone, in one dose after a long exposure of the clean face": [1000000, 8300000, 13000000, 12000000, 12000000, 11000000, 11000000]}, "RPBE": {"outcomes": {"50 to 650 °C": "the cycles deposit an excess of the co-reactant's metal; the co-reactant by itself, from the clean face, goes on depositing its own metal"}, "°C": [100, 150, 200, 250, 300, 350, 400], "Ni in a cycle": [0, 0, 0, 0, 0, 0, 0], "Al in a cycle": [460000, 3700000, 12000000, 12000000, 12000000, 11000000, 11000000], "Ni from the precursor alone": [0, 0, 0, 0, 0, 0, 0], "atoms from AlH3(N(CH3)3) alone, in one dose after a long exposure of the clean face": [460000, 3700000, 12000000, 12000000, 12000000, 11000000, 11000000]}, "rev-vdW-DF2, if every adsorbate crowds every other": {"50 to 650 °C": "the cycles deposit an excess of the co-reactant's metal; the co-reactant by itself, from the clean face, goes on depositing its own metal"}}, "one_simulated_cycle": {"about": "Cycle 100 of rev-vdW-DF2's simulation at 400 °C, on each nm². Only the largest amounts are given.", "doses": [{"dose": "Ni(PF3)4", "gases_given_off_less_taken_up": {}, "left_after_its_purge": {"Al*": 13}, "change_in_solids": {}}, {"dose": "AlH3(N(CH3)3)", "gases_given_off_less_taken_up": {"H2(g)": 16000000, "AlH3(N(CH3)3)(g)": -11000000, "N(CH3)3(g)": 11000000, "CH4(g)": 16, "CH3NCH2(g)": 6.4, "HN(CH3)2(g)": 6.1, "HCN(g)": 3.3}, "left_after_its_purge": {"Al*": 13}, "change_in_solids": {"Al(s)": 11000000}}]}, "simulated_window_up_to_400_°C": {"rev-vdW-DF2": "none", "r²SCAN+rVV10": "none", "optB88-vdW": "none", "RPBE": "none", "agreement": "No functional has one.", "rev-vdW-DF2, if every adsorbate crowds every other": "none"}}